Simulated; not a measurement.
{"formula": "BaAl(BO3)F2", "space_group": "P-62c", "property": "point defect", "of": {"defect": "F vacancy"}, "method": {"name": "HSE06 supercell at one k-point, with the atoms held where r²SCAN left them after a search in PBEsol, and corrected for its size", "program": "VASP 6.6.1, with our DFT code for the band gap and the permittivities, and pydefect 0.10.1 for the correction", "known_error": "Seven anion vacancies' levels were 0.5 eV from measured ones on average."}, "notes": ["Charges from +1 to −1 were calculated, in a supercell of 64 atoms whose images lie 9.8 Å apart. There, at one mean-value k-point, away from Γ, VASP relaxed five defect structures with PBEsol, and then, with r²SCAN, the best at each charge that the defect held. A relaxation stops, often at its first step in the second functional, once it is predicted to gain under 4 meV more in the first or 8 meV in the second, and that gain is counted. One that runs out of steps may have up to 50 meV left. The size correction (after Kumagai and Oba) uses a static permittivity of 8.7 to 9.3 by axis.", "The remaining notes are on the crystal's structure and ground state.", "The gap in r²SCAN is typically 20 to 30% too narrow, by our tests."], "caution": "Some of these results are doubtful; see the notes after them.", "structure": {"cell": {"a": 4.887, "c": 9.372}, "sites": [["Ba", "2a", 0, 0, 0], ["Al", "2c", "1/3", "2/3", 0.25], ["B", "2d", "2/3", "1/3", 0.25], ["O", "6h", 0.3829, 0.0555, 0.25], ["F", "4f", "1/3", "2/3", 0.0538]], "relaxed_in": "r²SCAN", "starting_structure": "a calculated one from the Materials Project"}, "values": {"host_band_gap_eV": 8.3, "stable_charges": [1, 0, -1], "further_charges_may_be_stable": true, "transition_levels": [{"charges": "+1/0", "above_valence_band_eV": 6.06, "below_conduction_band_eV": 2.24}, {"charges": "0/-1", "above_valence_band_eV": 6.38, "below_conduction_band_eV": 1.92}]}, "ground_state": {"method": "r²SCAN", "program": "our DFT code", "energy_above_hull_meV_per_atom": 0, "magnetic_order": "none"}, "notes_on_the_results": {"notes": ["VASP then ran HSE06 on three of the defect's structures and on the perfect cell, with the atoms held. Those are the states that were stable in r²SCAN or might become so, and the hybrid hasn't tested any other charge. The valence-band top is the perfect cell's highest level, moved by r²SCAN's step from its k-point to the true top, and the gap of 8.3 eV is HSE06's by our DFT code.", "As the Fermi level rises through the gap, the defect's charge goes from +1 to 0, then −1. (+1/0) lies 6.06 eV above the valence-band top and 2.24 eV below the conduction-band bottom. (0/−1) lies 6.38 eV above the valence-band top and 1.92 eV below the conduction-band bottom.", "Counting from the valence-band top, the study from r²SCAN's energies, in the same gap, has (+1/0) at 6.02 eV; (0/−1) at 6.44 eV.", "At a charge of +1, its nearest Al (at first 1.84 Å away) moves about 0.2 Å outwards. At a charge of 0, with one unpaired electron and 85% of the atoms' spin on one Al, three Ba and three O, its nearest Al (at first 1.84 Å away) moves by under 0.05 Å on average. At a charge of −1, its nearest Al (at first 1.84 Å away) moves about 0.6 Å inwards.", "The study in r²SCAN has these doubts, which the hybrid hasn't tested. With the Fermi level at the conduction-band bottom, O on F's site and a distant vacancy of O together cost 2.0 eV less, so there this vacancy may turn into such a pair.", "HSE06 often makes so wide a gap too narrow, by a few tenths of an eV or, in the widest, by over 2 eV, so levels may lie further from one edge or both than is given, and one just inside the true gap may be missed."]}, "run_times": {"this_property": ["Our DFT code, r²SCAN single point (16 atoms, 75 k-points): 14 s on 4 vCPUs (Intel Xeon).", "Our DFT code, HSE06 single point with band energies (16 atoms, 32 k-points, bands at 2 k-points): 30 s on 16 vCPUs (Intel Xeon).", "Our DFT code, r²SCAN single point with band energies (16 atoms, 108 k-points, bands at 4 k-points): 19 s on 4 vCPUs (Intel Xeon).", "Our DFT code, r²SCAN DFPT Γ-point phonons, permittivity and Born charges with their ground state (16 atoms, 75 k-points, further k-points of its own for the field's response): 27 s on 16 vCPUs (AMD EPYC).", "pydefect, finite-size charge corrections, 6 runs: 1 to 3 s each on 4 vCPUs, summing to 12 s.", "Its runs, timed or not, include those on the perfect crystal, and the semilocal search for the defect's structures."]}}